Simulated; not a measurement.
{"formula": "WO2Cl2", "space_group": "Pmc2_1", "property": "point defect", "of": {"defect": "V on W's site"}, "method": {"name": "HSE06 supercell at one k-point, with the atoms held where r²SCAN+rVV10 left them after a search in PBEsol, and corrected for its size", "program": "VASP 6.6.1, with our DFT code for the band gap and the permittivities, and pydefect 0.10.1 for the correction", "known_error": "Twelve levels of V to Ni in five semiconductors, none an oxide or halide, lay 0.2 eV too near the valence band on average and up to 0.75."}, "notes": ["Charges from +3 to −2 were calculated, in a supercell of 50 atoms whose images lie 10.9 Å apart. There, at one mean-value k-point, away from Γ, VASP relaxed 28 defect structures with PBEsol, and then, with r²SCAN+rVV10, the best at each charge that the defect held. A relaxation stops, often at its first step in the second functional, once it is predicted to gain under 4 meV more in the first or 8 meV in the second, and that gain is counted. One that runs out of steps may have up to 50 meV left. The size correction (after Kumagai and Oba) uses a static permittivity of 3.9 to 8.9 by axis.", "This V has no valence electron left to give once the defect's charge is −1, so at +1 the further holes are on the host's atoms. Only the nearest neighbours are listed, so longer bonds may be left out.", "In such a compound of W, HSE06's gap may be too wide as well as too narrow, and the levels' depths err with it.", "The remaining notes are on the crystal's structure and ground state.", "The gap in r²SCAN+rVV10 is typically 20 to 30% too narrow, by our tests."], "caution": "Some of these results are doubtful; see the notes after them.", "values": {"host_band_gap_eV": 3.2, "stable_charges": [1, -1], "further_charges_may_be_stable": true, "transition_levels": [{"charges": "+1/-1", "above_valence_band_eV": 1.39, "below_conduction_band_eV": 1.81}]}, "structure": {"cell": {"a": 7.978, "b": 3.865, "c": 7.623}, "sites": [["W", "2a", 0, 0.0554, 0], ["O", "2a", 0, 0.0071, 0.2308], ["O", "2a", 0, 0.4925, 0.483], ["Cl", "4c", 0.2838, 0.0165, 0.4664]], "relaxed_in": "r²SCAN+rVV10", "starting_structure": "a calculated one from the Materials Project"}, "ground_state": {"method": "r²SCAN+rVV10", "program": "our DFT code", "energy_above_hull_meV_per_atom": 17, "magnetic_order": "none"}, "notes_on_the_results": {"notes": ["VASP then ran HSE06 on six of the defect's structures and on the perfect cell, with the atoms held. Those are the states that were stable in r²SCAN or might become so, with any other spin that lay lowest in PBEsol but that neither of the two could hold, and the hybrid hasn't tested any other charge. The valence-band top is the perfect cell's highest level, moved by r²SCAN's step from its k-point to the true top, and the gap of 3.2 eV is HSE06's by our DFT code. These values leave out spin–orbit coupling, which narrows the ground state's gap by 0.07 eV.", "A charge of +2 isn't counted, since in r²SCAN the last carrier at +2 lies on the host, and is repelled by the defect.", "As the Fermi level rises through the gap, the defect's charge seems to go from +2 to +1, then −1. (+2/+1) isn't settled, and came out 0.23 eV above the valence-band top and 2.97 eV below the conduction-band bottom. (+1/−1) lies 1.39 eV above the valence-band top and 1.81 eV below the conduction-band bottom. It takes more than one electron at once (negative U), and there the charge 0 lies 0.44 eV higher.", "Counting from the valence-band top, the study from r²SCAN+rVV10's energies, in the same gap, has (+2/+1) at 0.33 eV; (+1/−1) at 1.30 eV. Not all of that study's levels are settled.", "At a charge of −1, it has 4 O at 1.68 to 2.19 Å and 2 Cl at 2.23 Å, where W had 4 O at 1.75 to 2.12 Å and 2 Cl at 2.30 Å. At a charge of +1, it has 4 O at 1.65 to 2.13 Å and 2 Cl at 2.12 to 2.49 Å, where W had 4 O at 1.75 to 2.12 Å and 2 Cl at 2.30 Å, and lies 0.4 Å off the site, and one Cl atom has moved 1.1 Å off its site, and one Cl and one O have formed a bond of 1.69 Å. At a charge of +2, with one unpaired electron and 87% of the atoms' spin on one O and two Cl, it has 4 O at 1.67 to 2.10 Å and 1 Cl at 2.12 Å, where W had 4 O at 1.75 to 2.12 Å and 2 Cl at 2.30 Å (of which 1 Cl is now 3.10 Å away), and lies 0.6 Å off the site, and one O atom has moved 1.1 Å off its site, and one Cl and one O have formed a bond of 1.61 Å.", "At a charge of +3, HSE06 leaves a force of 1.6 eV/Å, net of any in the perfect cell, on an atom of a localised state that misses being stable by 0.01 eV, so that state might gain up to some tenths of an eV by relaxing.", "At a charge of +3 at least one starting structure didn't settle, or rearranged the whole cell, and is left out. Where V has a partly filled d or f shell, its levels are less sure, since its structures and spins come from semilocal functionals, and a hybrid too can misplace such a shell. That near the valence-band top, and at so high a charge, (+2/+1) may not lie in the gap at all, given the error of the correction for the cell's size.", "The remaining notes are on the crystal's structure and ground state.", "The crystal lies 17 meV per atom above another structure of this formula, one from our own calculations in space group Cc."]}, "run_times": {"this_property": ["Our DFT code, r²SCAN single point, 2 runs (10 atoms): 11 s (40 k-points) and 18 s (160 k-points) on 4 vCPUs (AMD EPYC).", "Our DFT code, r²SCAN single point with band energies, 2 runs (10 atoms, 40 k-points): 12 s (bands at 20 k-points) and 24 s (bands at 69 k-points) on 4 vCPUs (AMD EPYC).", "Our DFT code, HSE06 single point with band energies (10 atoms, 54 k-points, bands at 4 k-points): 63 s on 16 vCPUs (AMD EPYC).", "Our DFT code, r²SCAN single point with band energies (10 atoms, 108 k-points, bands at 4 k-points): 10 s on 4 vCPUs (AMD EPYC).", "Our DFT code, r²SCAN DFPT Γ-point phonons, permittivity and Born charges with their ground state (10 atoms, 72 k-points, further k-points of its own for the field's response): 33 s on 16 vCPUs (AMD EPYC).", "pydefect, finite-size charge corrections, 34 runs: 2 to 3 s each on 4 vCPUs, summing to 74 s.", "Its runs, timed or not, include those on the perfect crystal, and the semilocal search for the defect's structures."]}}